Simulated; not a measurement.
{"formula": "Cs2RbTl3Br6", "space_group": "C2/m", "property": "orbital make-up of the electronic states", "method": {"name": "r²SCAN+rVV10, with Löwdin's projections of the states", "program": "our DFT code", "known_error": "In our tests on 61 crystals, our DFT code and VASP agreed within 0.05 eV on a centre and 1 point on a share nine times in ten, but another choice of orbitals often changes a share by 10 to 60% of itself, and typically moves a centre by 0.1 eV, or by 0.3 for an early metal's d and 0.7 for a metal's p."}, "notes": ["Our DFT code projects the states on free atoms' orbitals, made orthogonal by Löwdin's method, and our own script averages over energy, so counts and shares are approximate.", "A shell's centre is the mean energy of the middle 80% of its filled states, over all its element's atoms, and its marks are the means around their 10% and 90% points. Its count includes its share of the bonds, so a formally empty shell has one too.", "Energies are from the valence-band top, and states are counted down to −17 eV. A shell may have gaps between its marks, so its centre is a mean and needn't be a level. Weight in a distant band can pull a mark far out, and the centre too.", "The shares of the highest filled and the lowest empty state are means over any states that are degenerate with them. Those within 0.3 eV can differ, since a flatter band nearby can outweigh that state.", "The rest of the states lies in shells that aren't named, such as most elements' outer s, or in no orbital, as between the atoms. Most metals' empty p shells aren't projected on, so their neighbours' counts and shares take in part of that weight.", "The empty d shell of Cs isn't projected on, so the other atoms' shares take in part of that weight.", "These states are calculated without spin–orbit coupling, which would split Br 4p, Cs 5p, Rb 4p and Tl 6p.", "The remaining notes are on the crystal's structure and ground state.", "Without spin–orbit coupling, the gap in r²SCAN+rVV10 of a halide of Tl or Pb is typically about 10% too narrow.", "With spin–orbit coupling a gap in r²SCAN+rVV10 is usually too narrow, so it needn't be nearer the real one than the gap without."], "values": {"filled_shells": {"Cs 5p": {"electrons_per_atom": 6.0, "centre_eV": -7.03, "lower_mark_eV": -7.1, "upper_mark_eV": -6.9}, "Rb 4p": {"electrons_per_atom": 6.0, "centre_eV": -9.58, "lower_mark_eV": -9.6, "upper_mark_eV": -9.5}, "Tl 6s": {"electrons_per_atom": 2.0, "centre_eV": -3.29, "lower_mark_eV": -4.1, "upper_mark_eV": -0.1}, "Tl 6p": {"electrons_per_atom": 0.8, "centre_eV": null, "lower_mark_eV": null, "upper_mark_eV": -1.3}, "Br 4p": {"electrons_per_atom": 5.6, "centre_eV": -1.21, "lower_mark_eV": -2.3, "upper_mark_eV": -0.4}}, "shares_within_0.3_eV_of_the_valence_band_top_percent": {"Br 4p": 72, "Tl 6s": 25, "the rest": 3}, "shares_within_0.3_eV_of_the_conduction_band_bottom_percent": {"Tl 6p": 66, "Br 4p": 2, "the rest": 31}, "shares_of_the_highest_filled_state_percent": {"Br 4p": 72, "Tl 6s": 26, "the rest": 3}, "shares_of_the_lowest_empty_state_percent": {"Tl 6p": 64, "Br 4p": 1, "the rest": 35}}, "structure": {"cell": {"a": 21.026, "b": 4.844, "c": 9.681, "beta": 102.41}, "sites": [["Cs", "4i", 0.3337, 0, 0.6738], ["Rb", "2a", 0, 0, 0], ["Tl", "2c", 0, 0, 0.5], ["Tl", "4i", 0.333, 0, 0.17], ["Br", "4i", 0.1605, 0, 0.5903], ["Br", "4i", 0.1656, 0, 0.0597], ["Br", "4i", 0.4931, 0, 0.2509]], "relaxed_in": "r²SCAN+rVV10", "starting_structure": "a calculated one from the Alexandria database"}, "ground_state": {"method": "r²SCAN+rVV10", "program": "our DFT code", "energy_above_hull_meV_per_atom": 42, "magnetic_order": "none"}, "notes_on_the_results": {"notes": ["Part of Tl 6p lies far down, among the s bands, which pull its lower mark down to −13.5 eV, and can pull its centre too, which comes out at −3.31 eV, so neither is given as a value.", "The highest energy at which Cs 5p holds most of the states is −6.93 eV, and the next band begins 2.75 eV above that. The highest energy at which Rb 4p holds most of the states is −9.48 eV, and the next band begins 2.30 eV above that."]}, "run_times": {"this_property": ["Our DFT code, r²SCAN+rVV10 single point with density of states (12 atoms, 108 k-points, 864-point k-mesh for the density of states): 86 s on 16 vCPUs (Intel Xeon)."]}}